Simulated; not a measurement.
{"material": "I4/mmm HfH₂(101) on Fm-3m PtSn₂(111)", "family": "joints between two conductors", "design": {"substrate": "PtSn2", "film": "HfH2", "fit": 1}, "method": "One abrupt interface between two stoichiometric slabs in vacuum, at 0 K, with the film strained to the substrate. Indices are on the axes of each space group's standard setting. Each crystal was relaxed beforehand in r²SCAN+rVV10 in VASP. The learned potential PET-MAD ranked its faces and endings, and with D3 chose the arrangement, and but for magnetic metals and some other magnets set the film's thinning and inner displacements and each slab's far face, which DFT holds as they are. r²SCAN+rVV10 in our DFT code (PAW, 480 eV, dipole correction) relaxed up to 6 Å on each side of the interface, and the same atoms of each slab alone, for up to three pairs of endings. The values are those of the pair with the highest work of separation less the cost of its two cuts, which is the potential's less what the bare slabs gain in DFT.", "check_against_measurements": {"summary": "The works were compared with published values for 30 pairs. The 6 pairs of solid elements, whose values rest on estimated surface energies, were 0.27 J/m² off (root mean square), but the 24 of a metal on a carbide, nitride or boride, mostly measured as liquid drops and then raised by 28% (the median by which the solid metals' calculated surface energies exceed their liquids' measured surface tensions), were 1.3 J/m² too high on average, and their differences hardly beat predicting none (1.15 against 1.26 J/m²). The work functions of 41 faces, nearly all of elements, were 0.31 eV off, and 0.11 eV too low on average. Works between other compounds, and the distance, are unchecked. About a fifth of the library was added after this comparison: most of its magnets, ordered alloys and semimetals, every crystal of over 24 atoms, and those with Pr, Nd or a noble gas.", "properties": {"work of separation": {"bar": "missed, with an error in a change of 1.18 J/m², against a bar of 0.45 and 1.44 for predicting no change", "least_change_taken_as_resolved": "1.45 J/m²"}, "contact potential": {"bar": "missed, with an error in a change of 0.41 eV, against a bar of 0.30 and 0.82 for predicting no change", "least_change_taken_as_resolved": "0.45 eV"}}}, "warnings": ["Nothing tests how far the two crystals would react in time, or whether this interface could be grown. Other faces, endings or oxygen contents can give very different values."], "substrate": {"formula": "PtSn2", "space_group": "Fm-3m", "lattice_lengths_A": [6.455, 6.455, 6.455], "face": "(111)", "cells_in_the_ending": 1, "outer_planes_before_relaxing": "Sn, Pt at 0.9 Å, Sn at 1.9 Å", "on_the_relaxed_bare_face": "each element's outermost atom lies at a depth of 0.0 Å for Sn and 1.1 Å for Pt", "bare_work_function_eV": 4.32}, "film": {"formula": "HfH2", "space_group": "I4/mmm", "lattice_lengths_A": [3.45, 3.45, 4.309], "face": "(101)", "cells_in_the_ending": 1, "outer_planes_before_relaxing": "H, Hf at 0.7 Å, H at 1.3 Å, H at 2.7 Å", "on_the_relaxed_bare_face": "each element's outermost atom lies at a depth of 0.0 Å for H and 0.8 Å for Hf", "note": "The lattice lengths are the unstrained crystal's, and the bare levels the strained film's.", "bare_work_function_eV": 3.68}, "fit": "11 cells of HfH₂(101) on 6 of PtSn₂(111), with [12-1] along [10-1], in 108.3 Å² and 204 atoms; the film is strained by +5.0% and −1.6% in the plane and −1.2% along its normal", "values": {"work_of_separation_J_per_m2": 1.41, "shortest_distance_across_A": 2.38, "contact_potential_eV": -0.65}, "standard_errors": {}, "definitions": {"work_of_separation_J_per_m2": "The energy to part the interface into two relaxed slabs, with the film still strained.", "shortest_distance_across_A": "The shortest distance between an atom of the substrate and one of the film.", "contact_potential_eV": "The film's work function less the substrate's, on the bare faces that join."}, "search": ["the learned potential PET-MAD, with D3's dispersion, relaxed 32 placings, and has a work of separation of 1.60 J/m² for this one", "PtSn₂ ends, before relaxing and in one cell of its face, in Sn, Pt at 0.9 Å, Sn at 1.9 Å", "HfH₂ ends, before relaxing and in one cell of its face, in H, Hf at 0.7 Å, H at 1.3 Å, H at 2.7 Å"], "other_endings": [], "bonding": "shortest distance across 2.38 Å (H–Sn, the film's atom first); contacts within 1.17 times their covalent radii and 0.7 Å of both atoms' shortest: Hf–Sn 8.3 per nm² at 2.83–3.13 Å, Hf–Pt 2.8 per nm² at 3.39–3.52 Å", "structure": {"cell_A": [[-9.129, 0.0, 0.0], [2.282, -11.858, 0.0], [0.0, 0.0, 38.4]], "symbols": "Sn Pt Sn Sn Pt Sn Sn Pt Sn Sn Pt Sn Sn Pt Sn Sn Pt Sn Sn Pt Sn Sn Pt Sn Sn Pt Sn Sn Pt Sn Sn Pt Sn Sn Pt Sn Sn Pt Sn Sn Pt Sn Sn Pt Sn Sn Pt Sn Sn Pt Sn Sn Pt Sn Sn Pt Sn Sn Pt Sn Sn Pt Sn Sn Pt Sn Sn Pt Sn Sn Pt Sn H Hf H H Hf H H Hf H H Hf H H Hf H H Hf H H Hf H H Hf H H Hf H H Hf H H Hf H H Hf H H Hf H H Hf H H Hf H H Hf H H Hf H H Hf H H Hf H H Hf H H Hf H H Hf H H Hf H H Hf H H Hf H H Hf H H Hf H H Hf H H Hf H H Hf H H Hf H H Hf H H Hf H H Hf H H Hf H H Hf H H Hf H H Hf H H Hf H H Hf H H Hf H H Hf H H Hf H H Hf H", "substrate_atoms": 72, "positions_from_the_learned_potential_A": [[-4.57, -5.28, 7.0], [-4.56, -7.91, 8.1], [-2.28, -6.6, 8.88], [-4.56, -7.91, 10.8], [-2.28, -6.59, 11.72], [-4.56, -5.27, 12.65], [-2.28, -6.59, 14.52], [-4.55, -5.29, 15.5], [-4.57, -7.9, 16.46], [-4.52, -5.32, 18.35], [-4.59, -7.99, 19.41], [-2.14, -6.68, 20.05], [-6.85, -1.33, 7.0], [-6.85, -3.96, 8.1], [-4.56, -2.64, 8.88], [-6.85, -3.95, 10.8], [-4.56, -2.64, 11.72], [-6.85, -1.32, 12.65], [-4.56, -2.64, 14.52], [-6.84, -1.33, 15.4], [-6.81, -3.97, 16.34], [-6.84, -1.33, 18.13], [-6.81, -3.9, 19.09], [-4.54, -2.47, 20.01], [-0.0, -5.28, 7.0], [0.0, -7.91, 8.1], [-6.84, -6.6, 8.88], [-0.0, -7.91, 10.8], [-6.85, -6.59, 11.72], [0.0, -5.27, 12.65], [-6.85, -6.59, 14.52], [-0.0, -5.25, 15.43], [0.01, -7.9, 16.31], [-0.0, -5.21, 18.18], [0.06, -7.86, 19.02], [-6.96, -6.49, 20.01], [-2.28, -1.33, 7.0], [-2.28, -3.96, 8.1], [0.0, -2.64, 8.88], [-2.28, -3.95, 10.8], [0.0, -2.64, 11.72], [-2.28, -1.32, 12.65], [0.0, -2.64, 14.52], [-2.3, -1.33, 15.44], [-2.3, -3.96, 16.41], [-2.34, -1.32, 18.22], [-2.29, -3.93, 19.27], [0.04, -2.65, 20.04], [-2.28, -9.24, 7.0], [-4.56, -0.01, 8.1], [0.0, -10.55, 8.88], [-4.56, -0.0, 10.8], [0.0, -10.54, 11.72], [-2.28, -9.22, 12.65], [0.0, -10.54, 14.52], [-2.3, -9.2, 15.45], [-2.29, -11.83, 16.33], [-2.32, -9.18, 18.25], [-2.37, -11.77, 19.08], [0.0, -10.5, 19.87], [-6.85, -9.24, 7.0], [0.0, -0.01, 8.1], [-4.56, -10.55, 8.88], [-0.0, -0.0, 10.8], [-4.56, -10.54, 11.72], [-6.85, -9.22, 12.65], [-4.56, -10.54, 14.52], [-6.83, -9.22, 15.45], [-0.01, -0.01, 16.3], [-6.81, -9.24, 18.25], [-0.02, -0.13, 19.0], [-4.69, -10.73, 20.08], [-0.76, -3.09, 31.4], [-1.91, -4.57, 30.61], [0.21, -1.8, 29.98], [-2.07, -4.76, 28.61], [0.06, -1.97, 27.9], [-1.12, -3.49, 27.26], [-0.07, -2.12, 25.88], [-1.27, -3.63, 25.27], [-2.43, -5.15, 24.59], [-1.35, -3.76, 23.23], [-2.35, -2.08, 22.53], [-0.38, -2.37, 22.42], [-0.97, -6.32, 31.4], [-2.12, -7.8, 30.61], [0.01, -5.03, 29.98], [-2.28, -7.99, 28.61], [-0.15, -5.2, 27.9], [-1.33, -6.72, 27.26], [-0.28, -5.35, 25.89], [-1.45, -6.87, 25.24], [-2.63, -8.37, 24.56], [-1.52, -6.94, 23.21], [-2.53, -5.21, 22.55], [-0.54, -5.61, 21.91], [-1.18, -9.56, 31.4], [-2.32, -11.04, 30.61], [-0.2, -8.26, 29.98], [-2.49, -11.23, 28.61], [-0.36, -8.44, 27.9], [-1.54, -9.96, 27.26], [-0.49, -8.59, 25.89], [-1.7, -10.11, 25.26], [-2.85, -11.61, 24.51], [-1.8, -10.22, 23.2], [-2.73, -8.4, 22.52], [-0.83, -8.94, 21.99], [-6.78, -2.01, 31.4], [-7.92, -3.49, 30.61], [-5.8, -0.72, 29.98], [-8.09, -3.68, 28.61], [-5.96, -0.89, 27.9], [-7.14, -2.41, 27.26], [-6.09, -1.04, 25.88], [-7.28, -2.54, 25.25], [0.65, -4.03, 24.57], [-7.38, -2.61, 23.21], [-8.35, -0.82, 22.4], [-6.42, -1.38, 21.86], [-6.99, -5.25, 31.4], [1.0, -6.73, 30.61], [-6.01, -3.95, 29.98], [0.83, -6.92, 28.61], [-6.16, -4.13, 27.9], [-7.34, -5.65, 27.26], [-6.31, -4.27, 25.9], [-7.5, -5.79, 25.24], [0.47, -7.3, 24.51], [-7.61, -5.94, 23.21], [0.65, -4.16, 22.55], [-6.58, -4.65, 22.04], [-7.19, -8.48, 31.4], [0.79, -9.96, 30.61], [-6.22, -7.19, 29.98], [0.62, -10.15, 28.61], [-6.37, -7.36, 27.9], [1.58, -8.88, 27.26], [-6.51, -7.49, 25.89], [1.44, -9.0, 25.26], [0.26, -10.52, 24.67], [1.3, -9.11, 23.23], [0.36, -7.41, 22.39], [-6.79, -7.91, 22.05], [1.73, -11.71, 31.4], [-1.7, -1.34, 30.61], [-6.42, -10.42, 29.98], [-1.87, -1.53, 28.61], [-6.58, -10.59, 27.9], [-0.91, -0.26, 27.26], [-6.7, -10.74, 25.89], [-1.04, -0.4, 25.26], [-2.21, -1.91, 24.56], [-1.16, -0.5, 23.21], [0.13, -10.66, 22.67], [2.07, -10.96, 21.99], [-3.67, -0.93, 31.4], [-4.81, -2.41, 30.61], [-0.41, -11.5, 29.98], [-4.98, -2.6, 28.61], [-0.56, -11.67, 27.9], [-4.02, -1.33, 27.26], [-0.7, -11.82, 25.9], [-4.16, -1.46, 25.24], [-5.33, -2.98, 24.61], [-4.29, -1.59, 23.2], [-2.9, -11.74, 22.38], [-3.21, -0.31, 21.94], [-3.87, -4.17, 31.4], [-5.02, -5.65, 30.61], [-2.9, -2.87, 29.98], [-5.18, -5.84, 28.61], [-3.05, -3.05, 27.9], [-4.23, -4.57, 27.26], [-3.19, -3.18, 25.9], [-4.38, -4.71, 25.28], [-5.56, -6.22, 24.62], [-4.5, -4.85, 23.27], [-5.5, -3.14, 22.6], [-3.53, -3.57, 22.13], [-4.08, -7.4, 31.4], [-5.23, -8.88, 30.61], [-3.11, -6.11, 29.98], [-5.39, -9.07, 28.61], [-3.26, -6.28, 27.9], [-4.44, -7.8, 27.26], [-3.38, -6.43, 25.9], [-4.57, -7.94, 25.28], [-5.74, -9.46, 24.61], [-4.65, -8.05, 23.26], [-5.65, -6.39, 22.59], [-3.75, -6.67, 22.07], [-4.29, -10.64, 31.4], [-7.72, -0.26, 30.61], [-3.31, -9.34, 29.98], [-7.88, -0.45, 28.61], [-3.47, -9.52, 27.9], [-4.65, -11.04, 27.26], [-3.61, -9.67, 25.89], [-4.78, -11.2, 25.23], [-8.24, -0.84, 24.5], [-4.82, -11.3, 23.21], [-5.82, -9.54, 22.6], [-3.83, -9.95, 22.17]], "relaxed_positions_A": [[-4.57, -5.28, 7.0], [-4.56, -7.91, 8.1], [-2.28, -6.6, 8.88], [-4.56, -7.91, 10.8], [-2.28, -6.59, 11.72], [-4.56, -5.27, 12.65], [-2.28, -6.59, 14.52], [-4.55, -5.3, 15.48], [-4.59, -7.9, 16.51], [-4.51, -5.33, 18.41], [-4.6, -8.03, 19.44], [-2.17, -6.7, 20.09], [-6.85, -1.33, 7.0], [-6.85, -3.96, 8.1], [-4.56, -2.64, 8.88], [-6.85, -3.95, 10.8], [-4.56, -2.64, 11.72], [-6.85, -1.32, 12.65], [-4.56, -2.64, 14.52], [-6.84, -1.32, 15.39], [-6.8, -3.97, 16.36], [-6.83, -1.34, 18.14], [-6.79, -3.89, 19.06], [-4.52, -2.45, 20.05], [-0.0, -5.28, 7.0], [0.0, -7.91, 8.1], [-6.84, -6.6, 8.88], [-0.0, -7.91, 10.8], [-6.85, -6.59, 11.72], [0.0, -5.27, 12.65], [-6.85, -6.59, 14.52], [0.01, -5.25, 15.44], [0.01, -7.9, 16.32], [0.0, -5.18, 18.22], [0.05, -7.82, 19.01], [-6.98, -6.49, 20.03], [-2.28, -1.33, 7.0], [-2.28, -3.96, 8.1], [0.0, -2.64, 8.88], [-2.28, -3.95, 10.8], [0.0, -2.64, 11.72], [-2.28, -1.32, 12.65], [0.0, -2.64, 14.52], [-2.3, -1.35, 15.45], [-2.31, -3.97, 16.46], [-2.34, -1.33, 18.24], [-2.25, -3.95, 19.31], [0.05, -2.61, 20.09], [-2.28, -9.24, 7.0], [-4.56, -0.01, 8.1], [0.0, -10.55, 8.88], [-4.56, -0.0, 10.8], [0.0, -10.54, 11.72], [-2.28, -9.22, 12.65], [0.0, -10.54, 14.52], [-2.32, -9.19, 15.44], [-2.28, -11.82, 16.35], [-2.33, -9.17, 18.26], [-2.4, -11.75, 19.07], [-0.01, -10.47, 19.89], [-6.85, -9.24, 7.0], [0.0, -0.01, 8.1], [-4.56, -10.55, 8.88], [-0.0, -0.0, 10.8], [-4.56, -10.54, 11.72], [-6.85, -9.22, 12.65], [-4.56, -10.54, 14.52], [-6.83, -9.24, 15.44], [-0.01, -0.02, 16.31], [-6.82, -9.25, 18.27], [-0.0, -0.13, 18.99], [-4.68, -10.75, 20.12], [-0.71, -3.02, 31.44], [-1.86, -4.5, 30.64], [0.27, -1.73, 30.02], [-2.02, -4.69, 28.65], [0.11, -1.9, 27.94], [-1.07, -3.42, 27.3], [-0.08, -2.11, 25.92], [-1.28, -3.65, 25.32], [-2.43, -5.15, 24.63], [-1.34, -3.75, 23.27], [-2.35, -2.07, 22.63], [-0.38, -2.37, 22.41], [-0.92, -6.26, 31.44], [-2.06, -7.74, 30.64], [0.06, -4.96, 30.02], [-2.23, -7.93, 28.65], [-0.1, -5.14, 27.94], [-1.28, -6.66, 27.3], [-0.27, -5.34, 25.93], [-1.45, -6.87, 25.28], [-2.63, -8.37, 24.6], [-1.52, -6.95, 23.27], [-2.52, -5.21, 22.59], [-0.52, -5.6, 21.92], [-1.13, -9.49, 31.44], [-2.27, -10.97, 30.64], [-0.15, -8.2, 30.02], [-2.44, -11.16, 28.65], [-0.3, -8.37, 27.94], [-1.48, -9.89, 27.3], [-0.48, -8.57, 25.92], [-1.7, -10.11, 25.3], [-2.86, -11.59, 24.54], [-1.81, -10.21, 23.24], [-2.77, -8.4, 22.59], [-0.86, -8.92, 22.02], [-6.73, -1.95, 31.44], [-7.87, -3.43, 30.64], [-5.75, -0.65, 30.02], [-8.04, -3.62, 28.65], [-5.91, -0.82, 27.94], [-7.09, -2.35, 27.3], [-6.08, -1.03, 25.92], [-7.29, -2.55, 25.31], [0.65, -4.03, 24.62], [-7.39, -2.61, 23.27], [-8.34, -0.83, 22.5], [-6.42, -1.38, 21.92], [-6.93, -5.18, 31.44], [1.05, -6.66, 30.64], [-5.96, -3.88, 30.02], [0.88, -6.85, 28.65], [-6.11, -4.06, 27.94], [-7.29, -5.58, 27.3], [-6.3, -4.26, 25.94], [-7.49, -5.79, 25.27], [0.47, -7.3, 24.54], [-7.61, -5.94, 23.26], [0.63, -4.16, 22.63], [-6.58, -4.6, 22.04], [-7.14, -8.41, 31.44], [0.84, -9.89, 30.64], [-6.17, -7.12, 30.02], [0.68, -10.08, 28.65], [-6.32, -7.29, 27.94], [1.63, -8.81, 27.3], [-6.5, -7.49, 25.93], [1.44, -9.0, 25.3], [0.27, -10.5, 24.71], [1.32, -9.13, 23.26], [0.36, -7.42, 22.43], [-6.8, -7.91, 22.07], [1.78, -11.65, 31.44], [-1.65, -1.27, 30.64], [-6.37, -10.35, 30.02], [-1.81, -1.46, 28.65], [-6.53, -10.53, 27.94], [-0.86, -0.19, 27.3], [-6.7, -10.72, 25.93], [-1.04, -0.39, 25.31], [-2.21, -1.91, 24.62], [-1.15, -0.52, 23.26], [0.14, -10.68, 22.71], [2.05, -10.98, 22.01], [-3.62, -0.87, 31.44], [-4.76, -2.35, 30.64], [-0.36, -11.43, 30.02], [-4.93, -2.54, 28.65], [-0.51, -11.61, 27.94], [-3.97, -1.27, 27.3], [-0.68, -11.8, 25.94], [-4.16, -1.44, 25.27], [-5.33, -2.96, 24.67], [-4.29, -1.59, 23.27], [-2.9, -11.76, 22.42], [-3.2, -0.32, 21.96], [-3.82, -4.1, 31.44], [-4.97, -5.58, 30.64], [-2.85, -2.81, 30.02], [-5.13, -5.77, 28.65], [-3.0, -2.98, 27.94], [-4.18, -4.5, 27.3], [-3.19, -3.17, 25.94], [-4.37, -4.72, 25.32], [-5.55, -6.21, 24.65], [-4.48, -4.85, 23.29], [-5.48, -3.14, 22.69], [-3.52, -3.56, 22.15], [-4.03, -7.34, 31.44], [-5.18, -8.82, 30.64], [-3.05, -6.04, 30.02], [-5.34, -9.01, 28.65], [-3.21, -6.21, 27.94], [-4.39, -7.74, 27.3], [-3.37, -6.43, 25.93], [-4.58, -7.95, 25.31], [-5.74, -9.45, 24.63], [-4.67, -8.05, 23.28], [-5.65, -6.38, 22.63], [-3.76, -6.65, 22.1], [-4.24, -10.57, 31.44], [-7.67, -0.19, 30.64], [-3.26, -9.27, 30.02], [-7.83, -0.38, 28.65], [-3.42, -9.45, 27.94], [-4.6, -10.97, 27.3], [-3.6, -9.65, 25.93], [-4.77, -11.2, 25.27], [-8.24, -0.83, 24.57], [-4.82, -11.3, 23.26], [-5.84, -9.57, 22.64], [-3.82, -9.95, 22.19]], "largest_force_eV_per_A": 0.045}, "run_times": ["structure search with the learned potential PET-MAD and D3 (204 atoms): 237 s on 16 vCPUs (AMD EPYC).", "r²SCAN+rVV10 relaxation of a slab in our DFT code, 3 runs (72 to 204 atoms): 127 to 680 s each on 16 vCPUs (AMD EPYC).", "r²SCAN+rVV10 single point of a slab in our DFT code (204 atoms): 360 s on 60 vCPUs (Intel Xeon).", "r²SCAN+rVV10 single point of a slab in our DFT code, 2 runs (72 to 132 atoms): 110 to 213 s each on 16 vCPUs (AMD EPYC)."]}